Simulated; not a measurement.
{"formula": "C18H6Ca3O12", "space_group": "R-3", "property": "surface energy and band edges", "of": {"face": "(0 1 -1 5)", "termination": "O (out of CO3), with CO2 (out of CO3) at 0.75 Å, H at 0.92 Å and HC3O at 1.33 Å beneath it as cut"}, "method": {"name": "r²SCAN+rVV10 on a slab, with HSE06 for the band edges that are marked so", "program": "dft", "known_error": "In our tests on ten faces, ionisation energies were on average 0.4 eV off in HSE06 and 0.8 in r²SCAN, and up to 1.1 and 1.7 too low (MgO), and seven faces' affinities 0.3 and 0.4 eV off on average, and up to 0.9 and 1.2; the surface energy is untested."}, "notes": ["The band edges are the crystal's own, and leave out the face's states in the gap.", "The cut isn't flat, but goes round some atoms.", "The cut breaks 6.2 Ca–O (2.24 to 2.42 Å) bonds per nm², for the two new faces together.", "The slab is bare and stoichiometric. A learned potential (PET-OMat) chose its cut and starting positions, from which r²SCAN+rVV10 relaxed it, with its middle held. A reconstruction may have been missed.", "The remaining notes are on the crystal's structure and ground state.", "The gap in r²SCAN+rVV10 is typically 20 to 30% too narrow, by our tests."], "structure": {"cell": {"a": 8.981, "c": 18.837}, "sites": [["Ca", "3a", 0, 0, 0], ["Ca", "6c", 0, 0, 0.1757], ["H", "18f", 0.0162, 0.2832, 0.4117], ["C", "18f", 0.0037, 0.3559, 0.2471], ["C", "18f", 0.009, 0.1591, 0.409], ["C", "18f", 0.0091, 0.1597, 0.5906], ["O", "18f", 0.0005, 0.2182, 0.234], ["O", "18f", 0.0367, 0.8338, 0.0832]], "relaxed_in": "r²SCAN+rVV10", "starting_structure": "a measured one from the Crystallography Open Database", "slab": {"atoms": 234, "thickness_A": 20.3, "surface_cell": {"a": 8.98, "b": 15.09, "gamma": 72.7}}}, "values": {"surface_energy_J_per_m2": 0.44, "ionisation_energy_eV": 7.39, "electron_affinity_eV": 3.67, "ionisation_energy_hse06_eV": 7.83, "electron_affinity_hse06_eV": 3.31, "gap_at_face_eV": 2.21, "filled_surface_states_above_valence_top_eV": 1.51, "tensile_surface_stress_averaged_over_directions_N_per_m": -0.3, "outer_atoms_move_out_from_slab_middle_A": {"O": -0.43}}, "ground_state": {"method": "r²SCAN+rVV10", "program": "dft", "energy_above_hull_meV_per_atom": 171, "magnetic_order": "none"}, "run_times": {"this_property": ["The learned potential PET-OMat, first guess at the structure, which DFT may not use (39 atoms): 19 s on 4 vCPUs (AMD EPYC).", "The learned potential PET-OMat, screening and relaxations of candidate slabs, 4 runs: from 5.6 min (at most 128 atoms, 1 face) to 18 min (at most 128 atoms, 8 faces) on 16 vCPUs (AMD EPYC), summing to 45 min.", "r²SCAN+rVV10 relaxation in a fixed cell, 6 runs (4 k-points, cell with vacuum): from 33 s (117 atoms, 9 steps) to 4.4 min (234 atoms, 8 steps) on 16 vCPUs (Intel Xeon), summing to 14 min.", "r²SCAN+rVV10 single point, 12 runs: from 10 s (39 atoms, 36 k-points) to 2.5 min (234 atoms, 6 k-points, cell with vacuum) on 16 vCPUs (Intel Xeon), summing to 9.5 min.", "r²SCAN+rVV10 single point with band energies, 4 runs: from 6 s (39 atoms, 3×3×3 k-mesh, bands at 1 k-point) to 5.2 min (234 atoms, 6 k-points, bands at 17 k-points, cell with vacuum) on 16 vCPUs (Intel Xeon), summing to 10 min.", "r²SCAN+rVV10 single point with band energies (39 atoms, 16 k-points, bands at 1 k-point): 9 s on 4 vCPUs (Intel Xeon).", "HSE06 single point with band energies (39 atoms, 16 k-points, bands at 3 k-points): 30 s on 16 vCPUs (Intel Xeon).", "HSE06 single point, 3 runs (cell with vacuum): from 43 s (78 atoms, 4 k-points) to 2.8 min (156 atoms, 2 k-points) on 16 vCPUs (Intel Xeon), summing to 6.3 min.", "Together these used 23 vCPU-hours.", "These runs were for 3 cuts of its faces together."]}}